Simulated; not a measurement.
{"formula": "Sr4Mg3", "space_group": "I4/mmm", "property": "plasma frequency and Fermi velocity", "method": {"name": "r²SCAN", "program": "The DFT code and BoltzTraP2 26.3.1", "known_error": "In our tests on 28 metals, its plasma frequencies missed the measured ones by 13% in the median and were mostly too high, most of all in the magnets Fe and FeSn, at 1.7 and 2.6 times the measured."}, "notes": ["BoltzTraP2 interpolated the bands from 1300 irreducible k-points. The sums over the Fermi surface are at 300 K, without spin–orbit coupling. The plasma frequency is Drude's, unscreened. All electrons are taken to have one mean free path λ, which isn't calculated. Correlations that make electrons heavier are left out."], "values": {"plasma_frequency_eV": 3.43, "rms_fermi_velocity_1e5_m_per_s": 4.63, "resistivity_times_mean_free_path_1e-16_ohm_m2": 21.2, "lowest_plasma_frequency_eV": 3.42, "highest_plasma_frequency_eV": 3.44, "resistivity_times_mean_free_path_along_best_axis_1e-16_ohm_m2": 19.7, "resistivity_times_mean_free_path_along_worst_axis_1e-16_ohm_m2": 22.0}, "structure": {"cell": {"a": 4.101, "c": 33.468}, "sites": [["Sr", "4e", 0, 0, 0.1617], ["Sr", "4e", 0, 0, 0.4361], ["Mg", "2a", 0, 0, 0], ["Mg", "4e", 0, 0, 0.2713]], "relaxed_in": "r²SCAN", "starting_structure": "a calculated one from the Alexandria database"}, "ground_state": {"method": "r²SCAN", "program": "dft", "energy_above_hull_meV_per_atom": 61, "magnetic_order": "none"}, "notes_on_the_results": {"notes": ["The plasma frequency is 3.42 eV in the ab plane and 3.44 along c, with a root mean square of 3.43. On their own k-mesh, these sums have 0.84 states per eV and atom at the Fermi level.", "The resistivity times λ is 22.0 × 10⁻¹⁶ Ω m² in the ab plane and 19.7 along c, with a harmonic mean of 21.2."]}, "run_times": {"this_property": ["r²SCAN single point with band energies, 2 runs (7 atoms, 200 k-points): 12 s (bands at 35 k-points) and 21 s (bands at 92 k-points) on 4 vCPUs (AMD EPYC).", "r²SCAN single point with band energies, 7 runs (7 atoms, 200 k-points): from 10 s (bands at 198 k-points) to 25 s (bands at 1,300 k-points) on 16 vCPUs, summing to 93 s.", "BoltzTraP2, band interpolation and Boltzmann transport, 5 runs (7 atoms): from 4 s (6 bands, 35 irreducible k-points) to 17 s (7 bands, 1,300 irreducible k-points) on 4 vCPUs (AMD EPYC), summing to 39 s.", "Together these used 30 vCPU-minutes."]}}